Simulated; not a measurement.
{"formula": "Sr2Zn3As2O2", "space_group": "I4/mmm", "property": "lattice thermal conductivity", "of": {"temperature_K": 300}, "method": {"name": "harmonic phonons by finite displacements in r²SCAN", "program": "Our DFT code for the forces and phonopy 4.13 for the interpolation, with our own scripts for the force constants and sums", "known_error": "In our tests of r²SCAN, 11 of 136 crystals with a measured structure had an imaginary mode, and in 7 crystals whose lowest mode was at 20i to 73i cm⁻¹, VASP's lay within 9 cm⁻¹ of it."}, "notes": ["Wavevectors q are in the reciprocal axes of the conventional cell.", "The remaining notes are on the crystal's structure and ground state.", "The gap of an oxide of Zn, Cd, In or tetravalent Sn in r²SCAN is often half the real one."], "values": {"conductivity_W_per_m_K": null}, "structure": {"cell": {"a": 4.081, "c": 18.977}, "sites": [["Sr", "4e", 0, 0, 0.4153], ["Zn", "2a", 0, 0, 0], ["Zn", "4d", 0, 0.5, 0.25], ["As", "4e", 0, 0, 0.1693], ["O", "4c", 0, 0.5, 0]], "relaxed_in": "r²SCAN", "starting_structure": "a calculated one from the Materials Project"}, "ground_state": {"method": "r²SCAN", "program": "our DFT code", "energy_above_hull_meV_per_atom": 0, "magnetic_order": "none"}, "notes_on_the_results": {"notes": ["No conductivity was calculated, since the Boltzmann equation needs every phonon to be real.", "There are imaginary modes at 1 of the 4 wavevectors that were calculated. The lowest calculated mode is 94i cm⁻¹ at q = (1/2, 1/2, 0). It has 100% of its kinetic energy on O, and moves the atoms mostly perpendicular to c. O moves furthest. So the crystal would distort at 0 K, unless zero-point motion prevents it. Heat can make such a structure stable, which harmonic phonons can't show."]}, "run_times": {"this_property": ["Our DFT code, r²SCAN single point, 11 runs (9 atoms, 200 k-points): 15 to 48 s each on 4 vCPUs (AMD EPYC), summing to 7.5 min.", "Our DFT code, r²SCAN single point, 19 runs (18 atoms, 100 k-points): 20 to 27 s each on 16 vCPUs (AMD EPYC), summing to 7.4 min.", "Our DFT code, r²SCAN DFPT permittivity and Born charges with their ground state (9 atoms, 144 k-points, 576-point k-mesh for the density and further k-points of its own for the field's response): 28 s on 16 vCPUs (AMD EPYC).", "phonopy, phonon spectrum and thermal properties from given force constants (9 atoms): 3 s on 4 vCPUs (AMD EPYC).", "phonopy, phonon density of states from given force constants (9 atoms): 2 s on 4 vCPUs (AMD EPYC).", "Together these used 2.6 vCPU-hours."]}}